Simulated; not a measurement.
{"formula": "Y3As2Se", "space_group": "Immm", "property": "electric field gradients and quadrupole couplings", "method": {"name": "r²SCAN", "program": "dft", "known_error": "In our tests on 74 crystals, 83 quadrupole couplings of various elements lay typically 10% from the measured ones, and within 25% four times in five, though small ones can be far off."}, "notes": ["The gradients are for atoms at rest. Vzz is the tensor's principal value of largest size. A coupling is the size of eQVzz/h, for the isotope's tabulated quadrupole moment Q (Stone, IAEA, INDC(NDS)-0833, 2021). A site's number counts its element's sites in the structure's order."], "caution": "Some of these results are doubtful; see the notes after them.", "values": {"sites": {"Y1": {"Vzz_1e21_V_per_m2": 5.08, "asymmetry": 0.05}, "Y2": {"Vzz_1e21_V_per_m2": -2.79, "asymmetry": 0.22}, "As": {"Vzz_1e21_V_per_m2": 0.88, "asymmetry": 0.81, "Vzz_axis": "along b (towards a neighbouring Y)", "isotope": "75As", "quadrupole_coupling_size_MHz": 6.62, "highest_NQR_line_MHz": 3.65}, "Se": {"Vzz_1e21_V_per_m2": -1.78, "asymmetry": 0.54}}}, "structure": {"cell": {"a": 4.103, "b": 5.795, "c": 12.325}, "sites": [["Y", "2a", 0, 0, 0], ["Y", "4i", 0, 0, 0.3268], ["As", "4j", 0.5, 0, 0.1649], ["Se", "2d", 0.5, 0, 0.5]], "relaxed_in": "r²SCAN", "starting_structure": "a calculated one from the Open Quantum Materials Database"}, "ground_state": {"method": "r²SCAN", "program": "dft", "energy_above_hull_meV_per_atom": 0, "magnetic_order": "none"}, "notes_on_the_results": {"notes": ["At As, a coarser mesh of k-points changes the gradient by 6%.", "By Löwdin's projections, As's p orbital along the axis of Vzz holds 1.36 electrons, and the two across it 1.37 each on average. These counts move charge from anions to cations, so they compare only between sites with like neighbours, and to about 0.03 electron. In our tests an imbalance of under 0.2 electron followed the gradient poorly.", "At Y1, Y2 and Se, a coarser mesh of k-points may change the gradient by up to a quarter, or by 0.04 × 10²¹ V/m² where it is small.", "Where the asymmetry is near 1, Vzz's sign and axis say little."]}, "run_times": {"this_property": ["r²SCAN single point with electric field gradients (6 atoms, 2,880 k-points): 17 s on 16 vCPUs (AMD EPYC).", "r²SCAN single point with electric field gradients (6 atoms, 1,296 k-points): 24 s on 4 vCPUs (AMD EPYC).", "r²SCAN single point (6 atoms, 576 k-points): 20 s on 4 vCPUs (AMD EPYC).", "Together these used 7.5 vCPU-minutes."]}}